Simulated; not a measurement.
{"material": "amorphous Ti₀.₆Ba₀.₄O₁.₆ on GaN", "family": "amorphous insulators on GaN and silicon carbide", "design": {"channel": "GaN", "host": "Ti", "guest": "Ba", "share": 0.4, "nitrogen": 0}, "what": "one periodic stack of amorphous Ti₀.₆Ba₀.₄O₁.₆ and GaN(0001), with two interfaces", "formula": "Ba16Ga120Ti24H18N120O73", "method": "Quenched from the melt with the learned potential PET-MAD, and partly relaxed in r²SCAN with the channel's inner planes held. The barriers use this stack's line-up, HSE06 edges for the channel, and dielectric-dependent PBE0 edges for the vibrating glass. The channel is two mirrored halves, whose backs are capped with hydrogen and face each other across a gap.", "check_against_measurements": {"summary": "Barriers for holes were compared with 18 photoemission values from three groups, mostly of simple oxides on GaN. A change of insulator within one group's values was 0.63 eV off, against 1.03 eV for predicting no change, but among the metal oxides alone it was hardly better than predicting no change. Barriers for electrons failed the same check (1.6 eV off, no better than no change), and oxynitrides, the interface's own dipole and the other properties are unchecked.", "properties": {"barrier for holes": {"bar": "missed, with an error in a change of 0.63 eV, where 0.5 was allowed and predicting no change gives 1.03", "least_change_taken_as_resolved": "0.65 eV"}}, "failed": {"barrier for electrons": "an error in a change of 1.63 eV, against a bar of 0.50 and 1.60 for predicting no change"}}, "known_limit": "Against 12 measured cases on GaN and SiC, ten of this method's conduction edges were within about 0.8 eV, as often high as low. MgO's was about 3 eV too low, and that of an oxide of Al and Ti 1.5 eV too high. So a change in the barrier for electrons between insulators was no better than predicting none.", "caveats": ["By our own rule, a cell is partly crystallised if its cations' strongest Bragg peak is over half a perfect crystal's. Glassy ones have 0.15 to 0.4 of it, and some lie between.", "The hybrid's gaps of these glasses can miss those of real films by about 2 eV either way. Silica's is 9.9 eV against a measured 8.9 (Afanas'ev and Stesmans, 2000), and MgO's barriers on GaN are 2.3 eV for holes and 0.1 for electrons, against a measured 1.2 and 2.8 (Supardan and colleagues, 2019)."], "against_photoemission": "This very pair wasn't compared. In the check's TiO₂ on GaN, the insulator's conduction edge over the channel's valence edge is 0.53 eV above one group's measured value, and the barrier for holes is 0.34 eV above one group's measured value. This design may miss by another amount.", "quench_ps": 13.8, "partly_crystallised": false, "strongest_bragg_peak_of_the_cations": 0.282, "barriers_ev": {"electrons": 1.388, "holes": 1.165}, "r2scan_gap_at_one_k_point_ev": 2.36, "largest_force_left_ev_angstrom": 0.086, "structure_from_learned_potential": {"lattice_angstrom": [[9.567, 5.524, 0.0], [-9.567, 5.524, 0.0], [0.0, 0.0, 48.008]], "sites_fractional": [["Ga", 0.9988, 0.5014, 0.585], ["Ga", 0.1686, 0.8381, 0.5826], ["Ga", 0.9961, 0.9993, 0.5832], ["Ga", 0.1649, 0.3328, 0.5855], ["Ga", 0.3317, 0.6673, 0.5848], ["Ga", 0.3259, 0.1646, 0.5852], ["Ga", 0.499, 0.5016, 0.5852], ["Ga", 0.6656, 0.8365, 0.582], ["Ga", 0.4968, 0.0006, 0.5848], ["Ga", 0.6641, 0.3324, 0.5835], ["Ga", 0.8283, 0.6653, 0.5823], ["Ga", 0.8265, 0.1636, 0.5854], ["N", 0.167, 0.6682, 0.571], ["N", 0.3335, 0.0036, 0.5705], ["N", 0.1629, 0.167, 0.5706], ["N", 0.3305, 0.4992, 0.5717], ["N", 0.4962, 0.8349, 0.5708], ["N", 0.4948, 0.3328, 0.5723], ["N", 0.6634, 0.6671, 0.5702], ["N", 0.8318, 0.0022, 0.5702], ["N", 0.6628, 0.1648, 0.5707], ["N", 0.8313, 0.4983, 0.5705], ["N", 0.9984, 0.8339, 0.5705], ["N", 0.9965, 0.3322, 0.5729], ["Ga", 0.1669, 0.6666, 0.5304], ["Ga", 0.334, 0.001, 0.5301], ["Ga", 0.1666, 0.167, 0.5303], ["Ga", 0.333, 0.4997, 0.5308], ["Ga", 0.4989, 0.8337, 0.5303], ["Ga", 0.499, 0.3332, 0.5309], ["Ga", 0.6659, 0.6663, 0.5298], ["Ga", 0.8334, 0.0009, 0.5299], ["Ga", 0.6663, 0.166, 0.5304], ["Ga", 0.8334, 0.4994, 0.5301], ["Ga", 1.0, 0.8337, 0.5299], ["Ga", 0.9995, 0.3329, 0.5312], ["N", 0.0, 0.5, 0.517], ["N", 0.1667, 0.8333, 0.517], ["N", 0.0, 0.0, 0.517], ["N", 0.1667, 0.3333, 0.517], ["N", 0.3333, 0.6667, 0.517], ["N", 0.3333, 0.1667, 0.517], ["N", 0.5, 0.5, 0.517], ["N", 0.6667, 0.8333, 0.517], ["N", 0.5, 0.0, 0.517], ["N", 0.6667, 0.3333, 0.517], ["N", 0.8333, 0.6667, 0.517], ["N", 0.8333, 0.1667, 0.517], ["Ga", 0.0, 0.5, 0.4762], ["Ga", 0.1667, 0.8333, 0.4762], ["Ga", 0.0, 0.0, 0.4762], ["Ga", 0.1667, 0.3333, 0.4762], ["Ga", 0.3333, 0.6667, 0.4762], ["Ga", 0.3333, 0.1667, 0.4762], ["Ga", 0.5, 0.5, 0.4762], ["Ga", 0.6667, 0.8333, 0.4762], ["Ga", 0.5, 0.0, 0.4762], ["Ga", 0.6667, 0.3333, 0.4762], ["Ga", 0.8333, 0.6667, 0.4762], ["Ga", 0.8333, 0.1667, 0.4762], ["N", 0.1667, 0.6667, 0.4629], ["N", 0.3333, 1.0, 0.4629], ["N", 0.1667, 0.1667, 0.4629], ["N", 0.3333, 0.5, 0.4629], ["N", 0.5, 0.8333, 0.4629], ["N", 0.5, 0.3333, 0.4629], ["N", 0.6667, 0.6667, 0.4629], ["N", 0.8333, 1.0, 0.4629], ["N", 0.6667, 0.1667, 0.4629], ["N", 0.8333, 0.5, 0.4629], ["N", 0.0, 0.8333, 0.4629], ["N", 1.0, 0.3333, 0.4629], ["Ga", 0.1667, 0.6667, 0.4221], ["Ga", 0.3333, 1.0, 0.4221], ["Ga", 0.1667, 0.1667, 0.4221], ["Ga", 0.3333, 0.5, 0.4221], ["Ga", 0.5, 0.8333, 0.4221], ["Ga", 0.5, 0.3333, 0.4221], ["Ga", 0.6667, 0.6667, 0.4221], ["Ga", 0.8333, 1.0, 0.4221], ["Ga", 0.6667, 0.1667, 0.4221], ["Ga", 0.8333, 0.5, 0.4221], ["Ga", 0.0, 0.8333, 0.4221], ["Ga", 1.0, 0.3333, 0.4221], ["N", 0.0, 0.5, 0.4088], ["N", 0.1667, 0.8333, 0.4088], ["N", 0.0, 0.0, 0.4088], ["N", 0.1667, 0.3333, 0.4088], ["N", 0.3333, 0.6667, 0.4088], ["N", 0.3333, 0.1667, 0.4088], ["N", 0.5, 0.5, 0.4088], ["N", 0.6667, 0.8333, 0.4088], ["N", 0.5, 0.0, 0.4088], ["N", 0.6667, 0.3333, 0.4088], ["N", 0.8333, 0.6667, 0.4088], ["N", 0.8333, 0.1667, 0.4088], ["Ga", 0.0, 0.5, 0.368], ["Ga", 0.1667, 0.8333, 0.368], ["Ga", 0.0, 0.0, 0.368], ["Ga", 0.1667, 0.3333, 0.368], ["Ga", 0.3333, 0.6667, 0.368], ["Ga", 0.3333, 0.1667, 0.368], ["Ga", 0.5, 0.5, 0.368], ["Ga", 0.6667, 0.8333, 0.368], ["Ga", 0.5, 0.0, 0.368], ["Ga", 0.6667, 0.3333, 0.368], ["Ga", 0.8333, 0.6667, 0.368], ["Ga", 0.8333, 0.1667, 0.368], ["N", 0.1667, 0.6667, 0.3547], ["N", 0.3333, 1.0, 0.3547], ["N", 0.1667, 0.1667, 0.3547], ["N", 0.3333, 0.5, 0.3547], ["N", 0.5, 0.8333, 0.3547], ["N", 0.5, 0.3333, 0.3547], ["N", 0.6667, 0.6667, 0.3547], ["N", 0.8333, 1.0, 0.3547], ["N", 0.6667, 0.1667, 0.3547], ["N", 0.8333, 0.5, 0.3547], ["N", 0.0, 0.8333, 0.3547], ["N", 1.0, 0.3333, 0.3547], ["H", 0.3333, 1.0, 0.3335], ["H", 0.1667, 0.1667, 0.3335], ["H", 0.3333, 0.5, 0.3335], ["H", 0.5, 0.8333, 0.3335], ["H", 0.6667, 0.6667, 0.3335], ["H", 0.6667, 0.1667, 0.3335], ["H", 0.8333, 0.5, 0.3335], ["H", 0.0, 0.8333, 0.3335], ["H", 1.0, 0.3333, 0.3335], ["Ga", 0.9989, 0.5008, 0.0014], ["Ga", 0.1706, 0.8384, 0.9976], ["Ga", 0.0055, 0.0015, 0.9996], ["Ga", 0.1695, 0.3339, 0.9997], ["Ga", 0.327, 0.6595, 0.9993], ["Ga", 0.3389, 0.1699, 0.9982], ["Ga", 0.5029, 0.5041, 0.9998], ["Ga", 0.6676, 0.8396, 0.0013], ["Ga", 0.5053, 0.0043, 0.9997], ["Ga", 0.669, 0.3348, 0.0002], ["Ga", 0.8363, 0.6711, 0.0009], ["Ga", 0.8403, 0.1728, 0.004], ["N", 0.1665, 0.6705, 0.0128], ["N", 0.3383, 0.0034, 0.0126], ["N", 0.1724, 0.1688, 0.0129], ["N", 0.3351, 0.4993, 0.0134], ["N", 0.4957, 0.8313, 0.0122], ["N", 0.5024, 0.3375, 0.0129], ["N", 0.6684, 0.6724, 0.0135], ["N", 0.8376, 0.001, 0.0139], ["N", 0.6701, 0.169, 0.0144], ["N", 0.833, 0.5026, 0.0136], ["N", 0.0043, 0.8358, 0.0131], ["N", 0.0069, 0.3385, 0.0148], ["Ga", 0.167, 0.6681, 0.0536], ["Ga", 0.3337, 0.0005, 0.0534], ["Ga", 0.168, 0.1672, 0.0536], ["Ga", 0.3336, 0.4998, 0.0539], ["Ga", 0.4988, 0.8329, 0.0537], ["Ga", 0.4998, 0.3336, 0.0536], ["Ga", 0.6667, 0.667, 0.0542], ["Ga", 0.8344, 0.9994, 0.0545], ["Ga", 0.6664, 0.1669, 0.0546], ["Ga", 0.833, 0.5001, 0.0542], ["Ga", 0.0013, 0.8339, 0.0538], ["Ga", 0.0019, 0.3347, 0.0549], ["N", 0.0, 0.5, 0.0674], ["N", 0.1667, 0.8333, 0.0674], ["N", 0.0, 0.0, 0.0674], ["N", 0.1667, 0.3333, 0.0674], ["N", 0.3333, 0.6667, 0.0674], ["N", 0.3333, 0.1667, 0.0674], ["N", 0.5, 0.5, 0.0674], ["N", 0.6667, 0.8333, 0.0674], ["N", 0.5, 0.0, 0.0674], ["N", 0.6667, 0.3333, 0.0674], ["N", 0.8333, 0.6667, 0.0674], ["N", 0.8333, 0.1667, 0.0674], ["Ga", 0.0, 0.5, 0.1082], ["Ga", 0.1667, 0.8333, 0.1082], ["Ga", 0.0, 0.0, 0.1082], ["Ga", 0.1667, 0.3333, 0.1082], ["Ga", 0.3333, 0.6667, 0.1082], ["Ga", 0.3333, 0.1667, 0.1082], ["Ga", 0.5, 0.5, 0.1082], ["Ga", 0.6667, 0.8333, 0.1082], ["Ga", 0.5, 0.0, 0.1082], ["Ga", 0.6667, 0.3333, 0.1082], ["Ga", 0.8333, 0.6667, 0.1082], ["Ga", 0.8333, 0.1667, 0.1082], ["N", 0.1667, 0.6667, 0.1215], ["N", 0.3333, 1.0, 0.1215], ["N", 0.1667, 0.1667, 0.1215], ["N", 0.3333, 0.5, 0.1215], ["N", 0.5, 0.8333, 0.1215], ["N", 0.5, 0.3333, 0.1215], ["N", 0.6667, 0.6667, 0.1215], ["N", 0.8333, 1.0, 0.1215], ["N", 0.6667, 0.1667, 0.1215], ["N", 0.8333, 0.5, 0.1215], ["N", 0.0, 0.8333, 0.1215], ["N", 1.0, 0.3333, 0.1215], ["Ga", 0.1667, 0.6667, 0.1623], ["Ga", 0.3333, 1.0, 0.1623], ["Ga", 0.1667, 0.1667, 0.1623], ["Ga", 0.3333, 0.5, 0.1623], ["Ga", 0.5, 0.8333, 0.1623], ["Ga", 0.5, 0.3333, 0.1623], ["Ga", 0.6667, 0.6667, 0.1623], ["Ga", 0.8333, 1.0, 0.1623], ["Ga", 0.6667, 0.1667, 0.1623], ["Ga", 0.8333, 0.5, 0.1623], ["Ga", 0.0, 0.8333, 0.1623], ["Ga", 1.0, 0.3333, 0.1623], ["N", 0.0, 0.5, 0.1756], ["N", 0.1667, 0.8333, 0.1756], ["N", 0.0, 0.0, 0.1756], ["N", 0.1667, 0.3333, 0.1756], ["N", 0.3333, 0.6667, 0.1756], ["N", 0.3333, 0.1667, 0.1756], ["N", 0.5, 0.5, 0.1756], ["N", 0.6667, 0.8333, 0.1756], ["N", 0.5, 0.0, 0.1756], ["N", 0.6667, 0.3333, 0.1756], ["N", 0.8333, 0.6667, 0.1756], ["N", 0.8333, 0.1667, 0.1756], ["Ga", 0.0, 0.5, 0.2164], ["Ga", 0.1667, 0.8333, 0.2164], ["Ga", 0.0, 0.0, 0.2164], ["Ga", 0.1667, 0.3333, 0.2164], ["Ga", 0.3333, 0.6667, 0.2164], ["Ga", 0.3333, 0.1667, 0.2164], ["Ga", 0.5, 0.5, 0.2164], ["Ga", 0.6667, 0.8333, 0.2164], ["Ga", 0.5, 0.0, 0.2164], ["Ga", 0.6667, 0.3333, 0.2164], ["Ga", 0.8333, 0.6667, 0.2164], ["Ga", 0.8333, 0.1667, 0.2164], ["N", 0.1667, 0.6667, 0.2297], ["N", 0.3333, 1.0, 0.2297], ["N", 0.1667, 0.1667, 0.2297], ["N", 0.3333, 0.5, 0.2297], ["N", 0.5, 0.8333, 0.2297], ["N", 0.5, 0.3333, 0.2297], ["N", 0.6667, 0.6667, 0.2297], ["N", 0.8333, 1.0, 0.2297], ["N", 0.6667, 0.1667, 0.2297], ["N", 0.8333, 0.5, 0.2297], ["N", 0.0, 0.8333, 0.2297], ["N", 1.0, 0.3333, 0.2297], ["H", 0.3333, 1.0, 0.251], ["H", 0.1667, 0.1667, 0.251], ["H", 0.3333, 0.5, 0.251], ["H", 0.5, 0.8333, 0.251], ["H", 0.6667, 0.6667, 0.251], ["H", 0.6667, 0.1667, 0.251], ["H", 0.8333, 0.5, 0.251], ["H", 0.0, 0.8333, 0.251], ["H", 1.0, 0.3333, 0.251], ["Ti", 0.1808, 0.9784, 0.9317], ["Ti", 0.8278, 0.9934, 0.7565], ["O", 0.0205, 0.5391, 0.6228], ["O", 0.4866, 0.1706, 0.6654], ["Ti", 0.6766, 0.6949, 0.948], ["O", 0.5213, 0.5345, 0.6235], ["O", 0.3417, 0.0581, 0.8363], ["O", 0.0103, 0.0729, 0.7687], ["Ti", 0.7242, 0.0474, 0.9446], ["Ti", 0.6617, 0.1836, 0.6435], ["Ti", 0.0442, 0.1626, 0.9388], ["O", 0.966, 0.5028, 0.7722], ["Ti", 0.4436, 0.5508, 0.7124], ["Ba", 0.7449, 0.6006, 0.8209], ["Ba", 0.8789, 0.2332, 0.7052], ["O", 0.7765, 0.1187, 0.7573], ["O", 0.666, 0.3173, 0.6214], ["O", 0.9037, 0.1629, 0.8656], ["Ti", 0.9425, 0.5795, 0.739], ["O", 0.8415, 0.3636, 0.8825], ["O", 0.1705, 0.8462, 0.6218], ["O", 0.6663, 0.8557, 0.9604], ["O", 0.0605, 0.8619, 0.9071], ["O", 0.2095, 0.215, 0.8109], ["Ba", 0.4728, 0.7344, 0.7877], ["O", 0.8615, 0.0528, 0.9199], ["O", 0.035, 0.0217, 0.9614], ["O", 0.5208, 0.5404, 0.9614], ["O", 0.6827, 0.9959, 0.6734], ["O", 0.5536, 0.2985, 0.9117], ["O", 0.8216, 0.6828, 0.9627], ["O", 0.479, 0.0101, 0.7848], ["Ti", 0.3901, 0.2123, 0.6925], ["O", 0.172, 0.3146, 0.6241], ["O", 0.3545, 0.0179, 0.9154], ["O", 0.7699, 0.2953, 0.669], ["O", 0.9767, 0.6711, 0.6695], ["O", 0.5879, 0.7211, 0.8363], ["O", 0.2843, 0.6143, 0.9619], ["Ba", 0.2086, 0.3534, 0.7643], ["O", 0.2437, 0.7583, 0.7843], ["Ti", 0.1004, 0.5948, 0.7987], ["Ba", 0.1595, 0.3767, 0.853], ["Ba", 0.8376, 0.907, 0.8751], ["O", 0.2587, 0.4758, 0.7126], ["O", 0.6903, 0.1471, 0.9179], ["O", 0.4586, 0.4004, 0.6964], ["Ti", 0.654, 0.8405, 0.6974], ["O", 0.1636, 0.1478, 0.9166], ["O", 0.6581, 0.3192, 0.9623], ["Ti", 0.5171, 0.1833, 0.9405], ["Ti", 0.4763, 0.7647, 0.8572], ["O", 0.2182, 0.1279, 0.6748], ["O", 0.4846, 0.6706, 0.6751], ["Ba", 0.1996, 0.6133, 0.6733], ["O", 0.8399, 0.6626, 0.6204], ["O", 0.6642, 0.6697, 0.7106], ["O", 0.822, 0.9606, 0.7191], ["Ba", 0.39, 0.8086, 0.9266], ["Ti", 0.3342, 0.9334, 0.8063], ["Ba", 0.1565, 0.756, 0.8712], ["Ti", 0.7113, 0.664, 0.7485], ["O", 0.8128, 0.428, 0.722], ["O", 0.5755, 0.901, 0.8817], ["O", 0.8999, 0.7275, 0.7395], ["O", 0.3687, 0.3272, 0.8604], ["O", 0.277, 0.1264, 0.6229], ["O", 0.9813, 0.0113, 0.6217], ["Ti", 0.1204, 0.4889, 0.9423], ["O", 0.5442, 0.0249, 0.9612], ["O", 0.7831, 0.1305, 0.6233], ["O", 0.5406, 0.3338, 0.8147], ["O", 0.6617, 0.8422, 0.6206], ["O", 0.1054, 0.6567, 0.7212], ["O", 0.0204, 0.6231, 0.8283], ["Ti", 0.1292, 0.1577, 0.642], ["O", 0.1283, 0.6042, 0.916], ["O", 0.7248, 0.8098, 0.7709], ["O", 0.4778, 0.0113, 0.6238], ["O", 0.9662, 0.9123, 0.8248], ["Ba", 0.6996, 0.4984, 0.6671], ["O", 0.8608, 0.1683, 0.9657], ["Ti", 0.0025, 0.6871, 0.6338], ["O", 0.047, 0.3284, 0.9152], ["Ba", 0.6304, 0.2711, 0.7648], ["O", 0.3359, 0.625, 0.8762], ["O", 0.1947, 0.4992, 0.8042], ["O", 0.3648, 0.174, 0.9596], ["Ba", 0.392, 0.3996, 0.9146], ["O", 0.9766, 0.1253, 0.6659], ["Ba", 0.3343, 0.8871, 0.733], ["Ti", 0.3717, 0.239, 0.8302], ["O", 0.1835, 0.8627, 0.9598], ["O", 0.2789, 0.8971, 0.6741], ["Ba", 0.5607, 0.1408, 0.8709], ["O", 0.4767, 0.5493, 0.7499], ["O", 0.7812, 0.8333, 0.6664], ["O", 0.5153, 0.7994, 0.7216], ["O", 0.3943, 0.1455, 0.7254], ["Ba", 0.8284, 0.5126, 0.9241], ["Ti", 0.0851, 0.0257, 0.8001], ["Ti", 0.3326, 0.0066, 0.6449], ["O", 0.3854, 0.8345, 0.8338], ["Ba", 0.0057, 0.8895, 0.6966], ["O", 0.3586, 0.67, 0.6232], ["Ti", 0.5159, 0.683, 0.6374], ["Ti", 0.8123, 0.989, 0.6477], ["O", 0.2013, 0.9697, 0.7875], ["Ti", 0.8741, 0.2344, 0.8961], ["O", 0.6746, 0.6681, 0.9124], ["O", 0.9806, 0.4775, 0.9633], ["O", 0.704, 0.5322, 0.7702], ["O", 0.1587, 0.3293, 0.9608]]}, "structure_after_r2scan": {"lattice_angstrom": [[9.567, 5.524, 0.0], [-9.567, 5.524, 0.0], [0.0, 0.0, 48.008]], "sites_fractional": [["Ga", 0.999, 0.5006, 0.5851], ["Ga", 0.1691, 0.8373, 0.5827], ["Ga", 0.9964, 0.9982, 0.5831], ["Ga", 0.165, 0.3312, 0.5857], ["Ga", 0.3319, 0.6664, 0.5848], ["Ga", 0.3264, 0.1634, 0.5854], ["Ga", 0.4991, 0.5011, 0.5855], ["Ga", 0.6656, 0.8354, 0.5824], ["Ga", 0.4972, 0.9996, 0.5849], ["Ga", 0.6645, 0.3308, 0.5838], ["Ga", 0.8287, 0.6645, 0.5824], ["Ga", 0.8268, 0.1626, 0.5856], ["N", 0.1671, 0.6674, 0.5711], ["N", 0.3339, 0.0027, 0.5706], ["N", 0.1635, 0.1659, 0.5707], ["N", 0.3308, 0.4982, 0.5719], ["N", 0.4967, 0.8339, 0.571], ["N", 0.4955, 0.3323, 0.5726], ["N", 0.6636, 0.6664, 0.5704], ["N", 0.8318, 0.001, 0.5704], ["N", 0.6632, 0.1638, 0.5707], ["N", 0.8315, 0.4974, 0.5706], ["N", 0.9989, 0.8328, 0.5705], ["N", 0.997, 0.3316, 0.573], ["Ga", 0.167, 0.6666, 0.5305], ["Ga", 0.3341, 0.001, 0.5302], ["Ga", 0.1667, 0.167, 0.5304], ["Ga", 0.333, 0.4995, 0.5309], ["Ga", 0.4991, 0.8338, 0.5304], ["Ga", 0.4991, 0.3332, 0.5311], ["Ga", 0.6659, 0.6663, 0.53], ["Ga", 0.8334, 0.0007, 0.5301], ["Ga", 0.6662, 0.1659, 0.5304], ["Ga", 0.8334, 0.4993, 0.5303], ["Ga", 0.0, 0.8336, 0.53], ["Ga", 0.9996, 0.3329, 0.5313], ["N", 0.0, 0.5, 0.517], ["N", 0.1667, 0.8333, 0.517], ["N", 0.0, 0.0, 0.517], ["N", 0.1667, 0.3333, 0.517], ["N", 0.3333, 0.6667, 0.517], ["N", 0.3333, 0.1667, 0.517], ["N", 0.5, 0.5, 0.517], ["N", 0.6667, 0.8333, 0.517], ["N", 0.5, 0.0, 0.517], ["N", 0.6667, 0.3333, 0.517], ["N", 0.8333, 0.6667, 0.517], ["N", 0.8333, 0.1667, 0.517], ["Ga", 0.0, 0.5, 0.4762], ["Ga", 0.1667, 0.8333, 0.4762], ["Ga", 0.0, 0.0, 0.4762], ["Ga", 0.1667, 0.3333, 0.4762], ["Ga", 0.3333, 0.6667, 0.4762], ["Ga", 0.3333, 0.1667, 0.4762], ["Ga", 0.5, 0.5, 0.4762], ["Ga", 0.6667, 0.8333, 0.4762], ["Ga", 0.5, 0.0, 0.4762], ["Ga", 0.6667, 0.3333, 0.4762], ["Ga", 0.8333, 0.6667, 0.4762], ["Ga", 0.8333, 0.1667, 0.4762], ["N", 0.1667, 0.6667, 0.4629], ["N", 0.3333, 1.0, 0.4629], ["N", 0.1667, 0.1667, 0.4629], ["N", 0.3333, 0.5, 0.4629], ["N", 0.5, 0.8333, 0.4629], ["N", 0.5, 0.3333, 0.4629], ["N", 0.6667, 0.6667, 0.4629], ["N", 0.8333, 1.0, 0.4629], ["N", 0.6667, 0.1667, 0.4629], ["N", 0.8333, 0.5, 0.4629], ["N", 0.0, 0.8333, 0.4629], ["N", 1.0, 0.3333, 0.4629], ["Ga", 0.1667, 0.6667, 0.4221], ["Ga", 0.3333, 1.0, 0.4221], ["Ga", 0.1667, 0.1667, 0.4221], ["Ga", 0.3333, 0.5, 0.4221], ["Ga", 0.5, 0.8333, 0.4221], ["Ga", 0.5, 0.3333, 0.4221], ["Ga", 0.6667, 0.6667, 0.4221], ["Ga", 0.8333, 1.0, 0.4221], ["Ga", 0.6667, 0.1667, 0.4221], ["Ga", 0.8333, 0.5, 0.4221], ["Ga", 0.0, 0.8333, 0.4221], ["Ga", 1.0, 0.3333, 0.4221], ["N", 0.0, 0.5, 0.4088], ["N", 0.1667, 0.8333, 0.4088], ["N", 0.0, 0.0, 0.4088], ["N", 0.1667, 0.3333, 0.4088], ["N", 0.3333, 0.6667, 0.4088], ["N", 0.3333, 0.1667, 0.4088], ["N", 0.5, 0.5, 0.4088], ["N", 0.6667, 0.8333, 0.4088], ["N", 0.5, 0.0, 0.4088], ["N", 0.6667, 0.3333, 0.4088], ["N", 0.8333, 0.6667, 0.4088], ["N", 0.8333, 0.1667, 0.4088], ["Ga", 0.0, 0.5, 0.368], ["Ga", 0.1667, 0.8333, 0.368], ["Ga", 0.0, 0.0, 0.368], ["Ga", 0.1667, 0.3333, 0.368], ["Ga", 0.3333, 0.6667, 0.368], ["Ga", 0.3333, 0.1667, 0.368], ["Ga", 0.5, 0.5, 0.368], ["Ga", 0.6667, 0.8333, 0.368], ["Ga", 0.5, 0.0, 0.368], ["Ga", 0.6667, 0.3333, 0.368], ["Ga", 0.8333, 0.6667, 0.368], ["Ga", 0.8333, 0.1667, 0.368], ["N", 0.1667, 0.6667, 0.3547], ["N", 0.3333, 1.0, 0.3547], ["N", 0.1667, 0.1667, 0.3547], ["N", 0.3333, 0.5, 0.3547], ["N", 0.5, 0.8333, 0.3547], ["N", 0.5, 0.3333, 0.3547], ["N", 0.6667, 0.6667, 0.3547], ["N", 0.8333, 1.0, 0.3547], ["N", 0.6667, 0.1667, 0.3547], ["N", 0.8333, 0.5, 0.3547], ["N", 0.0, 0.8333, 0.3547], ["N", 1.0, 0.3333, 0.3547], ["H", 0.3333, 1.0, 0.3335], ["H", 0.1667, 0.1667, 0.3335], ["H", 0.3333, 0.5, 0.3335], ["H", 0.5, 0.8333, 0.3335], ["H", 0.6667, 0.6667, 0.3335], ["H", 0.6667, 0.1667, 0.3335], ["H", 0.8333, 0.5, 0.3335], ["H", 0.0, 0.8333, 0.3335], ["H", 1.0, 0.3333, 0.3335], ["Ga", 0.9989, 0.4991, 0.0011], ["Ga", 0.17, 0.8367, 0.9977], ["Ga", 0.0048, 0.0, 1.0], ["Ga", 0.1693, 0.3318, 0.9997], ["Ga", 0.3263, 0.6576, 0.9994], ["Ga", 0.3389, 0.1675, 0.998], ["Ga", 0.5019, 0.502, 0.9997], ["Ga", 0.667, 0.8371, 0.0012], ["Ga", 0.5044, 0.0019, 0.9997], ["Ga", 0.668, 0.3325, 0.9999], ["Ga", 0.8362, 0.669, 0.001], ["Ga", 0.8394, 0.1709, 0.0037], ["N", 0.1659, 0.6686, 0.0128], ["N", 0.338, 0.0017, 0.0126], ["N", 0.1725, 0.1671, 0.0129], ["N", 0.3347, 0.4977, 0.0134], ["N", 0.4956, 0.8293, 0.0123], ["N", 0.502, 0.3356, 0.0127], ["N", 0.668, 0.6703, 0.0135], ["N", 0.8366, 0.9994, 0.0139], ["N", 0.6696, 0.1673, 0.0143], ["N", 0.8327, 0.5002, 0.0134], ["N", 0.0039, 0.8342, 0.0132], ["N", 0.0064, 0.3367, 0.0146], ["Ga", 0.1668, 0.6678, 0.0535], ["Ga", 0.3336, 0.0003, 0.0533], ["Ga", 0.1682, 0.1671, 0.0536], ["Ga", 0.3335, 0.4995, 0.0539], ["Ga", 0.4987, 0.8327, 0.0536], ["Ga", 0.4996, 0.3333, 0.0535], ["Ga", 0.6666, 0.6669, 0.0541], ["Ga", 0.8342, 0.9993, 0.0544], ["Ga", 0.6663, 0.1667, 0.0545], ["Ga", 0.8329, 0.4998, 0.0541], ["Ga", 0.0012, 0.8337, 0.0538], ["Ga", 0.0018, 0.3345, 0.0547], ["N", 0.0, 0.5, 0.0674], ["N", 0.1667, 0.8333, 0.0674], ["N", 0.0, 0.0, 0.0674], ["N", 0.1667, 0.3333, 0.0674], ["N", 0.3333, 0.6667, 0.0674], ["N", 0.3333, 0.1667, 0.0674], ["N", 0.5, 0.5, 0.0674], ["N", 0.6667, 0.8333, 0.0674], ["N", 0.5, 0.0, 0.0674], ["N", 0.6667, 0.3333, 0.0674], ["N", 0.8333, 0.6667, 0.0674], ["N", 0.8333, 0.1667, 0.0674], ["Ga", 0.0, 0.5, 0.1082], ["Ga", 0.1667, 0.8333, 0.1082], ["Ga", 0.0, 0.0, 0.1082], ["Ga", 0.1667, 0.3333, 0.1082], ["Ga", 0.3333, 0.6667, 0.1082], ["Ga", 0.3333, 0.1667, 0.1082], ["Ga", 0.5, 0.5, 0.1082], ["Ga", 0.6667, 0.8333, 0.1082], ["Ga", 0.5, 0.0, 0.1082], ["Ga", 0.6667, 0.3333, 0.1082], ["Ga", 0.8333, 0.6667, 0.1082], ["Ga", 0.8333, 0.1667, 0.1082], ["N", 0.1667, 0.6667, 0.1215], ["N", 0.3333, 1.0, 0.1215], ["N", 0.1667, 0.1667, 0.1215], ["N", 0.3333, 0.5, 0.1215], ["N", 0.5, 0.8333, 0.1215], ["N", 0.5, 0.3333, 0.1215], ["N", 0.6667, 0.6667, 0.1215], ["N", 0.8333, 1.0, 0.1215], ["N", 0.6667, 0.1667, 0.1215], ["N", 0.8333, 0.5, 0.1215], ["N", 0.0, 0.8333, 0.1215], ["N", 1.0, 0.3333, 0.1215], ["Ga", 0.1667, 0.6667, 0.1623], ["Ga", 0.3333, 1.0, 0.1623], ["Ga", 0.1667, 0.1667, 0.1623], ["Ga", 0.3333, 0.5, 0.1623], ["Ga", 0.5, 0.8333, 0.1623], ["Ga", 0.5, 0.3333, 0.1623], ["Ga", 0.6667, 0.6667, 0.1623], ["Ga", 0.8333, 1.0, 0.1623], ["Ga", 0.6667, 0.1667, 0.1623], ["Ga", 0.8333, 0.5, 0.1623], ["Ga", 0.0, 0.8333, 0.1623], ["Ga", 1.0, 0.3333, 0.1623], ["N", 0.0, 0.5, 0.1756], ["N", 0.1667, 0.8333, 0.1756], ["N", 0.0, 0.0, 0.1756], ["N", 0.1667, 0.3333, 0.1756], ["N", 0.3333, 0.6667, 0.1756], ["N", 0.3333, 0.1667, 0.1756], ["N", 0.5, 0.5, 0.1756], ["N", 0.6667, 0.8333, 0.1756], ["N", 0.5, 0.0, 0.1756], ["N", 0.6667, 0.3333, 0.1756], ["N", 0.8333, 0.6667, 0.1756], ["N", 0.8333, 0.1667, 0.1756], ["Ga", 0.0, 0.5, 0.2164], ["Ga", 0.1667, 0.8333, 0.2164], ["Ga", 0.0, 0.0, 0.2164], ["Ga", 0.1667, 0.3333, 0.2164], ["Ga", 0.3333, 0.6667, 0.2164], ["Ga", 0.3333, 0.1667, 0.2164], ["Ga", 0.5, 0.5, 0.2164], ["Ga", 0.6667, 0.8333, 0.2164], ["Ga", 0.5, 0.0, 0.2164], ["Ga", 0.6667, 0.3333, 0.2164], ["Ga", 0.8333, 0.6667, 0.2164], ["Ga", 0.8333, 0.1667, 0.2164], ["N", 0.1667, 0.6667, 0.2297], ["N", 0.3333, 1.0, 0.2297], ["N", 0.1667, 0.1667, 0.2297], ["N", 0.3333, 0.5, 0.2297], ["N", 0.5, 0.8333, 0.2297], ["N", 0.5, 0.3333, 0.2297], ["N", 0.6667, 0.6667, 0.2297], ["N", 0.8333, 1.0, 0.2297], ["N", 0.6667, 0.1667, 0.2297], ["N", 0.8333, 0.5, 0.2297], ["N", 0.0, 0.8333, 0.2297], ["N", 1.0, 0.3333, 0.2297], ["H", 0.3333, 1.0, 0.251], ["H", 0.1667, 0.1667, 0.251], ["H", 0.3333, 0.5, 0.251], ["H", 0.5, 0.8333, 0.251], ["H", 0.6667, 0.6667, 0.251], ["H", 0.6667, 0.1667, 0.251], ["H", 0.8333, 0.5, 0.251], ["H", 0.0, 0.8333, 0.251], ["H", 1.0, 0.3333, 0.251], ["Ti", 0.1811, 0.9729, 0.9317], ["Ti", 0.8287, 0.9825, 0.7569], ["O", 0.0192, 0.5384, 0.623], ["O", 0.4867, 0.1625, 0.6659], ["Ti", 0.6764, 0.6872, 0.948], ["O", 0.5191, 0.5348, 0.624], ["O", 0.3289, 0.0377, 0.8374], ["O", 0.011, 0.0452, 0.7682], ["Ti", 0.723, 0.0398, 0.9447], ["Ti", 0.6637, 0.1788, 0.6436], ["Ti", 0.0454, 0.1582, 0.9391], ["O", 0.9411, 0.5102, 0.7764], ["Ti", 0.4349, 0.5343, 0.7095], ["Ba", 0.76, 0.5997, 0.8196], ["Ba", 0.8807, 0.2267, 0.7051], ["O", 0.8, 0.1232, 0.7598], ["O", 0.6653, 0.3133, 0.6216], ["O", 0.9053, 0.1528, 0.8661], ["Ti", 0.9341, 0.5696, 0.7398], ["O", 0.8383, 0.3508, 0.8825], ["O", 0.1712, 0.845, 0.6219], ["O", 0.6659, 0.8487, 0.9606], ["O", 0.0553, 0.8563, 0.9073], ["O", 0.2153, 0.1979, 0.8089], ["Ba", 0.4666, 0.7123, 0.7895], ["O", 0.8616, 0.0466, 0.9203], ["O", 0.0318, 0.0173, 0.962], ["O", 0.52, 0.5343, 0.9614], ["O", 0.6839, 0.9943, 0.6729], ["O", 0.5525, 0.2892, 0.911], ["O", 0.8204, 0.675, 0.9628], ["O", 0.4831, 0.0007, 0.7862], ["Ti", 0.386, 0.1998, 0.6923], ["O", 0.1693, 0.3091, 0.6242], ["O", 0.3492, 0.006, 0.9145], ["O", 0.7701, 0.2923, 0.6691], ["O", 0.9736, 0.6674, 0.6697], ["O", 0.5951, 0.7112, 0.8373], ["O", 0.284, 0.61, 0.9621], ["Ba", 0.2083, 0.3284, 0.7623], ["O", 0.2463, 0.7437, 0.7871], ["Ti", 0.0961, 0.5791, 0.7993], ["Ba", 0.1516, 0.3756, 0.8528], ["Ba", 0.8459, 0.8994, 0.8763], ["O", 0.2494, 0.4598, 0.7103], ["O", 0.6871, 0.1378, 0.9179], ["O", 0.4568, 0.3901, 0.6948], ["Ti", 0.6482, 0.8401, 0.6985], ["O", 0.1655, 0.1416, 0.9174], ["O", 0.6577, 0.3146, 0.962], ["Ti", 0.5191, 0.1774, 0.9402], ["Ti", 0.4848, 0.7546, 0.8587], ["O", 0.2153, 0.1162, 0.6747], ["O", 0.4745, 0.6696, 0.6761], ["Ba", 0.1945, 0.6108, 0.6737], ["O", 0.8398, 0.6622, 0.6205], ["O", 0.6495, 0.6661, 0.71], ["O", 0.8226, 0.9579, 0.7193], ["Ba", 0.3919, 0.801, 0.9266], ["Ti", 0.3382, 0.9209, 0.8076], ["Ba", 0.1653, 0.7697, 0.8716], ["Ti", 0.6887, 0.6465, 0.7484], ["O", 0.8104, 0.4087, 0.7248], ["O", 0.5842, 0.8905, 0.8831], ["O", 0.8766, 0.7034, 0.7382], ["O", 0.3474, 0.3061, 0.8611], ["O", 0.2801, 0.1253, 0.6231], ["O", 0.982, 0.0058, 0.6216], ["Ti", 0.1215, 0.4849, 0.9422], ["O", 0.5433, 0.0181, 0.9613], ["O", 0.7848, 0.1286, 0.6233], ["O", 0.5453, 0.3151, 0.8199], ["O", 0.6594, 0.8384, 0.6209], ["O", 0.1005, 0.6477, 0.7233], ["O", 0.0356, 0.602, 0.8318], ["Ti", 0.1282, 0.1514, 0.6418], ["O", 0.13, 0.5994, 0.9157], ["O", 0.7159, 0.7973, 0.7707], ["O", 0.4787, 0.0073, 0.6238], ["O", 0.9751, 0.8908, 0.8245], ["Ba", 0.696, 0.4919, 0.6651], ["O", 0.8583, 0.1644, 0.9656], ["Ti", 0.0024, 0.6868, 0.634], ["O", 0.0458, 0.3213, 0.9154], ["Ba", 0.6474, 0.2644, 0.7691], ["O", 0.3464, 0.613, 0.8776], ["O", 0.1804, 0.4728, 0.8009], ["O", 0.3652, 0.1652, 0.9595], ["Ba", 0.3941, 0.3951, 0.9136], ["O", 0.9777, 0.1172, 0.6662], ["Ba", 0.3257, 0.8832, 0.7358], ["Ti", 0.3675, 0.2236, 0.8317], ["O", 0.182, 0.8574, 0.96], ["O", 0.2785, 0.8918, 0.6743], ["Ba", 0.565, 0.1331, 0.8703], ["O", 0.4648, 0.5406, 0.7476], ["O", 0.7798, 0.8278, 0.6665], ["O", 0.5256, 0.8275, 0.7231], ["O", 0.3803, 0.1357, 0.7258], ["Ba", 0.8306, 0.5071, 0.9237], ["Ti", 0.092, 0.0069, 0.7994], ["Ti", 0.3328, 0.0016, 0.645], ["O", 0.3966, 0.8285, 0.8354], ["Ba", 0.0012, 0.8828, 0.6975], ["O", 0.3574, 0.6693, 0.6233], ["Ti", 0.5126, 0.6823, 0.6381], ["Ti", 0.8117, 0.9819, 0.648], ["O", 0.2065, 0.9514, 0.7856], ["Ti", 0.8727, 0.2236, 0.8964], ["O", 0.6772, 0.657, 0.9125], ["O", 0.9815, 0.4745, 0.963], ["O", 0.6721, 0.5145, 0.7713], ["O", 0.1582, 0.3241, 0.9611]]}, "definitions": "The barrier for holes is the channel's valence edge less the insulator's, and that for electrons is the insulator's conduction edge less the channel's. By our own rule, the glass's valence edge passes over one filled level for every 20 anions, which in oxides usually puts it 0.2 to 0.7 eV under the highest, and with nitrogen can put it further. Its conduction edge passes over up to as many empty levels that are spread over fewer than ten atoms.", "run_times": ["r²SCAN and HSE06 on the channel's crystal (4 atoms): 11 s on 16 vCPUs (Intel Xeon).", "melt, quench and vibrations of the glass with PET-MAD, 6 runs (99 atoms): 2,505 to 2,643 s each on 4 vCPUs (AMD EPYC).", "r²SCAN relaxation of the glass in the DFT code, 6 runs (99 atoms): 275 to 1,051 s each on 16 vCPUs (Intel Xeon).", "levels of the glass in the DFT code, once with HSE06 and twice with dielectric-dependent PBE0, 6 runs (99 atoms): 404 to 877 s each on 16 vCPUs (Intel Xeon).", "melt and quench of the insulator on the channel with PET-MAD, 10 runs (281 atoms): 1,150 to 4,694 s each on 16 vCPUs (AMD EPYC).", "r²SCAN relaxation of the stack in the DFT code, 10 runs (371 atoms): 563 to 2,045 s each on 16 vCPUs (Intel Xeon)."]}